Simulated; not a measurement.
{"formula": "TiVO4", "space_group": "Cmmm", "property": "a calculation that gave no result", "of": {"calculation": "magnetocrystalline anisotropy", "settings": {"functional": "r2SCAN", "self-consistent": false}}, "method": {"name": "magnetocrystalline anisotropy, for the crystal as relaxed in r²SCAN+U (U = 1.4 eV on Ti and 1 eV on V)", "program": "dft"}, "notes": ["The remaining notes are on the crystal's structure and ground state.", "r²SCAN+U can choose the wrong magnetic order, or give one to a crystal that really has none.", "A U can give moments to a compound with one d electron that really has none, as it does the metal SrVO₃, and VO₂, whose ions really pair."], "structure": {"cell": {"a": 6.364, "b": 6.409, "c": 2.981}, "sites": [["Ti", "2a", 0, 0, 0], ["V", "2c", 0.5, 0, 0.5], ["O", "4h", 0.2007, 0, 0.5], ["O", "4i", 0, 0.3048, 0]], "relaxed_in": "r²SCAN+U (U = 1.4 eV on Ti and 1 eV on V)", "starting_structure": "a calculated one from the Alexandria database"}, "ground_state": {"method": "r²SCAN+U", "program": "dft", "energy_above_hull_meV_per_atom": 25, "magnetic_order": "antiferromagnetic"}, "notes_on_the_results": {"notes": ["The anisotropy is not settled, since the spins' response to spin–orbit coupling could not be solved in second variation. Self-consistent runs, which don't need that response, weren't made.", "The remaining notes are on the crystal's structure and ground state.", "Another structure of this formula, one from Alexandria in space group C2/m, lies 20 meV per atom below the crystal."]}, "run_times": {"this_calculation": ["r²SCAN single point with force-theorem magnetic anisotropy, stopped by an error (24 atoms, 72 k-points, spin-polarised): 29 s on 16 vCPUs (AMD EPYC).", "r²SCAN single point (24 atoms, 72 k-points, spin-polarised): 39 s on 4 vCPUs (AMD EPYC).", "pymatgen, Ewald sums of magnetic dipoles: 2 s on 4 vCPUs (AMD EPYC).", "Together these used 10 vCPU-minutes."]}}